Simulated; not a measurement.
{"formula": "Ta2PdS5", "space_group": "C2/m", "property": "band gap", "method": {"name": "HSE06, without phonons or spin–orbit coupling, but for the values that name the coupling", "program": "dft", "known_error": "In our tests HSE06 closed several narrow gaps, of up to 0.3 eV, and an optical one of 0.75 eV. A zero can also be false where the real crystal has a lower symmetry."}, "notes": ["The calculation keeps the crystal's symmetry, so it could miss a gap that needs orbitals or charges to order, or atoms to pair."], "caution": "The crystal's structure or ground state is in some doubt; see the notes after the results.", "values": {"band_gap_eV": 0.0, "band_gap_with_spin_orbit_eV": 0.0}, "structure": {"cell": {"a": 12.497, "b": 3.298, "c": 15.737, "beta": 108.23}, "sites": [["Pd", "2a", 0, 0, 0], ["Pd", "2c", 0, 0, 0.5], ["Ta", "4i", 0.1443, 0, 0.3759], ["Ta", "4i", 0.4312, 0, 0.817], ["S", "4i", 0.0799, 0, 0.8839], ["S", "4i", 0.1686, 0, 0.1189], ["S", "4i", 0.2567, 0, 0.6893], ["S", "4i", 0.3526, 0, 0.4975], ["S", "4i", 0.4929, 0, 0.3094]], "relaxed_in": "r²SCAN", "starting_structure": "a guess, made by putting other elements into another crystal's structure, and relaxing or resizing it with learned potentials"}, "ground_state": {"method": "r²SCAN", "program": "dft", "energy_above_hull_meV_per_atom": 3, "band_gap_eV": 0.0, "band_gap_with_spin_orbit_eV": 0.0, "magnetic_order": "none"}, "notes_on_the_results": {"notes": ["When HSE06 is made self-consistent with spin–orbit coupling, there is still no gap.", "The remaining notes are on the crystal's structure and ground state.", "Learned potentials relaxed some other structures of this formula and put them higher, and DFT didn't calculate them, so one may still be lower."]}, "run_times": {"this_property": ["HSE06 single point with band energies (16 atoms, 64 k-points, bands at 9 k-points): 38 s on 16 vCPUs (AMD EPYC).", "HSE06 single point (16 atoms, 64 k-points): 29 s on 16 vCPUs (AMD EPYC).", "r²SCAN+SOC single point with band energies (16 atoms, 108 k-points, with a search for the band edges over many further k-points): 39 s on 16 vCPUs (AMD EPYC).", "HSE06+SOC single point with band energies (16 atoms, 64 k-points, bands at 3 k-points): 3.8 min on 32 vCPUs (AMD EPYC).", "Together these used 2.5 vCPU-hours."]}}